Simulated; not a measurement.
{"formula": "Sr3Ga3TaSi2O14", "space_group": "P321", "property": "relaxed structure and ground state", "method": {"name": "PBE0", "program": "dft", "in_general": "The crystal is relaxed with density functional theory in a plane-wave PAW code, using PBE0, a hybrid functional with a quarter of exact exchange, with spin. DFT starts from a learned potential's guess (PET-MAD or PET-OMat) where that lies near the starting structure, and from the starting structure too where the guess goes far. A few collinear magnetic orders are tried wherever a moment survives, and the relaxation keeps the starting symmetry unless such an order lowers it. All this is at 0 K, for perfectly ordered crystals, without zero-point energy, spin–orbit coupling, a Hubbard U or long-range dispersion forces. Here r²SCAN relaxes each crystal first and searches its magnetic orders. PBE0 then relaxes it again on a coarser k-mesh, and its energy is corrected to the usual mesh by the change that r²SCAN shows between the two. In HSE06, where we tested it, that leaves an error of about 2 meV per atom in an insulator, and up to 20 in a metal. Where both functionals give a crystal no moments and a gap of over 0.15 eV, and r²SCAN shows that the coarser mesh displaces its structure, that is corrected in the same way."}, "structure": {"cell": {"a": 8.322, "c": 5.077}, "sites": [["Sr", "3e", 0.4265, 0, 0], ["Ga", "3f", 0.7447, 0, 0.5], ["Ta", "1a", 0, 0, 0], ["Si", "2d", "1/3", "2/3", 0.5359], ["O", "2d", "1/3", "2/3", 0.2221], ["O", "6g", 0.0954, 0.2209, 0.2308], ["O", "6g", 0.1661, 0.6907, 0.6684]], "relaxed_in": "PBE0", "starting_structure": "a measured one from the Crystallography Open Database", "before_relaxation": {"space_group": "P321", "cell": {"a": 8.293, "c": 5.078}, "sites": [["Sr", "3e", 0.4292, 0, 0], ["Ga", "3f", 0.7464, 0, 0.5], ["Ta", "1a", 0, 0, 0], ["Si", "2d", "1/3", "2/3", 0.5341], ["O", "2d", "1/3", "2/3", 0.219], ["O", "6g", 0.0945, 0.2208, 0.2307], ["O", "6g", 0.1675, 0.6933, 0.669]]}}, "values": {"volume_Å3_per_atom": 13.24, "density_g_per_cm3": 5.09, "formation_energy_eV_per_atom": -2.8, "band_gap_eV": 6.57, "least_direct_gap_eV": 6.65, "magnetic_order": "none"}, "measured": ["Measured at an unlisted temperature: a = 8.293 Å and c = 5.078 Å (Takeda et al., Materials Research Bulletin 35, 245, 2000; COD 1526739). The relaxed volume is 0.7% larger. In the measured cell, the relaxed fractional coordinates put every atom within 0.03 Å of its measured place."], "notes_on_the_results": {"notes": ["Relaxed Sr₃Ga₃TaSi₂O₁₄: space group P321, 23 atoms in the primitive cell, 13.24 Å³ per atom, 5.09 g/cm³", "Neighbours: Sr has 8 O at 2.51 to 2.93 Å. Ga has 4 O (2 at 1.83 and 2 at 1.86 Å) [GaO₄ tetrahedron, angles 104 to 127°]. Ta has 6 O at 1.98 Å [TaO₆ octahedron, angles 87 to 97°]. Si has 4 O (1 at 1.59 and 3 at 1.65 Å) [SiO₄ tetrahedron, angles 104 to 114°]. O1 has 1 Si at 1.59 Å and 3 Sr at 2.72 Å. O2 has 1 Ga at 1.83 Å, 1 Ta at 1.98 Å (Ga–O–Ta 121°) and 1 Sr at 2.51 Å. O3 has 1 Si at 1.65 Å, 1 Ga at 1.86 Å (Si–O–Ga 128°) and 2 Sr at 2.56 and 2.93 Å. The shortest Ga–Si distance is 3.15 Å, Ga–Ta 3.31 Å, Sr–Si 3.42 Å, Sr–Ta 3.55 Å, Sr–Ga 3.67 Å and Ga–Ga 3.68 Å.", "Formation energy: −2.800 eV per atom, from fcc Sr (space group Fm-3m), α-Ga (space group Cmce), bcc Ta (space group Im-3m), Si (space group Fd-3m) and O₂ molecules.", "Magnetism: no moments.", "r²SCAN had relaxed the crystal to 13.19 Å³ per atom.", "Band gap (PBE0): 6.57 eV, indirect, from a point near k = (0, 0, 0.33) to Γ. The least direct gap is 6.65 eV, at Γ. On this structure r²SCAN's gap is 4.70 eV, and its least direct gap is 4.78 eV. Here k is in the reciprocal axes of the conventional cell."]}, "run_times": {"this_calculation": ["r²SCAN single point, 4 runs (23 atoms): from 8 s (9 k-points) to 42 s (180 k-points) on 4 vCPUs, summing to 1.9 min.", "r²SCAN relaxation (23 atoms, 36 k-points, 5 steps): 29 s on 4 vCPUs (Intel Xeon 6975P-C).", "PBE0 relaxation (23 atoms, 9 k-points, 4 steps): 39 s on 16 vCPUs (AMD EPYC).", "r²SCAN single point with band energies, 2 runs (23 atoms, 36 k-points): 8 s (bands at 33 k-points) and 11 s (bands at 58 k-points) on 16 vCPUs (AMD EPYC).", "PBE0 single point with band energies (23 atoms, 36 k-points, bands at 4 k-points): 39 s on 16 vCPUs (AMD EPYC).", "Together these used 35 vCPU-minutes."]}}